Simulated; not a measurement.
{"material": "amorphous Sc₀.₉Si₀.₁O₁.₅₅ on Si₃Ge", "family": "amorphous insulators on silicon, germanium and other cubic channels", "design": {"channel": "Si3Ge", "host": "Sc", "guest": "Si", "share": 0.1, "nitrogen": 0}, "what": "one periodic stack of amorphous Sc₀.₉Si₀.₁O₁.₅₅ and Si₃Ge(001), with two interfaces", "formula": "Sc44Ge24O92Si69", "method": "A stack is periodic, with two abrupt interfaces on Si₃Ge(001), and has no native oxide, interlayer, hydrogen or fixed charge. The insulator has just enough extra anions to take the electrons of the faces' cut bonds. The channel is an unstrained, ordered cell of eight atoms, and not a random alloy. The insulator was melted and quenched between the faces by the learned potential PET-MAD, with every mass set to 25 u, under restraints that keep the channel whole, its back bonds free of anions, the anions apart and the film unpolarised. Then r²SCAN relaxed it for up to about eight steps at one k-point, with the channel's inner planes held, and lined up the two sides by the potentials at their atoms. The insulator's edges are medians over 6 cells of the glass alone, which PET-MAD quenched and r²SCAN relaxed. They are from PBE0 with 1/ε∞ of exact exchange, in one snapshot of PET-MAD's zero-point and 300 K vibrations. The channel's edges are HSE06's at r²SCAN's lattice, with the valence edge raised as spin–orbit coupling raises r²SCAN's. The code is our DFT code, but for the channel's lattice and spin–orbit shift and the glass's ε∞, which are VASP's.", "check_against_measurements": {"summary": "This method failed its check, against internal photoemission from one group on 12 channels and photoemission from seven groups on silicon. Between channels, a change in the insulator's conduction edge over the channel's valence edge was 0.68 eV off (root mean square), where 0.5 was allowed and predicting no change gives 0.70. A change of insulator was 0.69 eV off for electrons, against 0.64, and 0.87 for holes, against 0.92. Without silica, both were about twice as far off as predicting no change. Against internal photoemission, the conduction edges of insulators other than silica lay 0.5 eV too low on silicon, on average, and 0.5 eV too high on germanium. Barriers for holes were 0.7 eV too high on average, and Al₂O₃'s and HfO₂'s on silicon 0.9 to 2.3 eV too high. Nine of the alloy channels weren't compared, SiGe among them. The channel's gap, which the barrier for electrons subtracts, is unchecked, as are the density, the permittivity and the bonds.", "properties": {}}, "caveats": ["The potential feels no long-range field, and it sets where the ions near the interface end up, and so the interface's dipole. Melting eight pairs again in r²SCAN moved their mean barriers by up to 0.7 eV, and the standard errors leave that out.", "A stack has a gap if r²SCAN gives it over 0.3 eV at its one k-point. The others are averaged in, and the mean is unsound if they are the majority.", "By our own rule, a cell is partly crystallised if its cations' strongest Bragg peak is over half a perfect crystal's. Glassy ones have 0.15 to 0.4 of it, and some lie between.", "The hybrid's gaps of these glasses can miss those of real films by about 2 eV either way. Silica's is 9.9 eV against a measured 8.9 (Afanas'ev and Stesmans, 2000)."], "against_photoemission": "This very pair wasn't compared. In the check's Sc₂O₃ on Si, the insulator's conduction edge over the channel's valence edge is 0.33 eV below one group's measured value, and the barrier for holes is 0.51 eV above what follows from that group's gap of the insulator. This design may miss by another amount.", "this_stack": {"electron_barrier_ev": 2.087, "hole_barrier_ev": 3.164, "r2scan_gap_at_one_k_point_ev": 0.945}, "mean_of_all_stacks": {"electron_barrier_ev": 2.053, "hole_barrier_ev": 3.197, "percent_with_a_gap": 100.0}, "partly_crystallised": false, "strongest_bragg_peak_of_the_cations": 0.291, "mean_atom_of_the_channel_faces": {"bonds_to_insulator_anions": 2.0, "bonds_to_insulator_cations": 0.0, "bonds_along_the_face": 0.0, "share_with_under_four_bonds": 0.0}, "largest_force_left_ev_angstrom": 0.239, "quench_ps": 13.8, "structure_from_learned_potential": {"lattice_angstrom": [[10.99, 0.0, 0.0], [0.0, 10.99, 0.0], [0.0, 0.0, 31.305]], "sites_fractional": [["Si", 0.9708, 0.9846, 0.4475], ["Si", 0.2778, 0.2598, 0.4412], ["Si", 0.0348, 0.5055, 0.435], ["Si", 0.2319, 0.7152, 0.4431], ["Si", 0.5233, 0.0197, 0.4371], ["Si", 0.7327, 0.223, 0.4388], ["Si", 0.4844, 0.4644, 0.4493], ["Si", 0.7893, 0.753, 0.4463], ["Ge", 0.1388, 0.3628, 0.3936], ["Si", 0.3852, 0.1282, 0.3942], ["Ge", 0.1246, 0.8731, 0.403], ["Si", 0.3828, 0.6164, 0.401], ["Ge", 0.6226, 0.3718, 0.3988], ["Si", 0.8772, 0.1192, 0.3967], ["Ge", 0.6325, 0.8598, 0.4015], ["Si", 0.8866, 0.6216, 0.3967], ["Si", 0.9991, 0.2467, 0.3521], ["Ge", 0.2495, 0.999, 0.354], ["Si", 0.0028, 0.753, 0.3526], ["Ge", 0.2576, 0.5019, 0.3513], ["Si", 0.5023, 0.2525, 0.3502], ["Ge", 0.7483, 0.9945, 0.3524], ["Si", 0.4998, 0.746, 0.3546], ["Ge", 0.7519, 0.5007, 0.3533], ["Si", 0.1236, 0.1264, 0.3072], ["Si", 0.3764, 0.3736, 0.3072], ["Si", 0.1236, 0.6264, 0.3072], ["Si", 0.3764, 0.8736, 0.3072], ["Si", 0.6236, 0.1264, 0.3072], ["Si", 0.8764, 0.3736, 0.3072], ["Si", 0.6236, 0.6264, 0.3072], ["Si", 0.8764, 0.8736, 0.3072], ["Si", 0.9986, 0.0014, 0.2643], ["Si", 0.2514, 0.2486, 0.2643], ["Si", 0.9986, 0.5014, 0.2643], ["Si", 0.2514, 0.7486, 0.2643], ["Si", 0.4986, 0.0014, 0.2643], ["Si", 0.7514, 0.2486, 0.2643], ["Si", 0.4986, 0.5014, 0.2643], ["Si", 0.7514, 0.7486, 0.2643], ["Ge", 0.1236, 0.3736, 0.2204], ["Si", 0.3764, 0.1264, 0.2204], ["Ge", 0.1236, 0.8736, 0.2204], ["Si", 0.3764, 0.6264, 0.2204], ["Ge", 0.6236, 0.3736, 0.2204], ["Si", 0.8764, 0.1264, 0.2204], ["Ge", 0.6236, 0.8736, 0.2204], ["Si", 0.8764, 0.6264, 0.2204], ["Si", 0.9986, 0.2486, 0.1755], ["Ge", 0.2514, 0.0014, 0.1755], ["Si", 0.9986, 0.7486, 0.1755], ["Ge", 0.2514, 0.5014, 0.1755], ["Si", 0.4986, 0.2486, 0.1755], ["Ge", 0.7514, 0.0014, 0.1755], ["Si", 0.4986, 0.7486, 0.1755], ["Ge", 0.7514, 0.5014, 0.1755], ["Si", 0.1236, 0.1264, 0.1317], ["Si", 0.3764, 0.3736, 0.1317], ["Si", 0.1236, 0.6264, 0.1317], ["Si", 0.3764, 0.8736, 0.1317], ["Si", 0.6236, 0.1264, 0.1317], ["Si", 0.8764, 0.3736, 0.1317], ["Si", 0.6236, 0.6264, 0.1317], ["Si", 0.8764, 0.8736, 0.1317], ["Si", 0.0028, 0.9979, 0.0886], ["Si", 0.2432, 0.2589, 0.0875], ["Si", 0.0011, 0.4994, 0.0851], ["Si", 0.2571, 0.7473, 0.089], ["Si", 0.4934, 0.002, 0.0889], ["Si", 0.7463, 0.2549, 0.0892], ["Si", 0.4981, 0.5001, 0.0872], ["Si", 0.7534, 0.7491, 0.0888], ["Ge", 0.1213, 0.3731, 0.0345], ["Si", 0.3721, 0.1369, 0.0471], ["Ge", 0.135, 0.8707, 0.0449], ["Si", 0.3764, 0.6259, 0.043], ["Ge", 0.6223, 0.3754, 0.0416], ["Si", 0.8771, 0.1322, 0.0497], ["Ge", 0.6161, 0.867, 0.047], ["Si", 0.8868, 0.6385, 0.043], ["Si", 0.9995, 0.218, 0.9963], ["Ge", 0.2323, 0.032, 1.0], ["Si", 0.0297, 0.7439, 0.9974], ["Ge", 0.241, 0.5297, 0.9905], ["Si", 0.5132, 0.2257, 0.0007], ["Ge", 0.7314, 0.0194, 0.0098], ["Si", 0.5217, 0.7246, 0.9996], ["Ge", 0.7457, 0.5227, 0.001], ["Sc", 0.3973, 0.6807, 0.9019], ["O", 0.3632, 0.1668, 0.767], ["O", 0.7709, 0.4278, 0.8672], ["O", 0.874, 0.8736, 0.4547], ["Si", 0.2588, 0.9652, 0.6904], ["Sc", 0.3062, 0.852, 0.54], ["O", 0.0033, 0.5554, 0.7936], ["O", 0.5297, 0.7936, 0.8716], ["Sc", 0.1437, 0.6883, 0.6046], ["O", 0.9789, 0.9542, 0.8777], ["Sc", 0.5688, 0.57, 0.7245], ["O", 0.4749, 0.3692, 0.8235], ["Sc", 0.6971, 0.5814, 0.8965], ["O", 0.9337, 0.2837, 0.7235], ["O", 0.4261, 0.2459, 0.6465], ["O", 0.9299, 0.3321, 0.8042], ["O", 0.4763, 0.2024, 0.5678], ["O", 0.7533, 0.7561, 0.9117], ["O", 0.3213, 0.7161, 0.5846], ["O", 0.8029, 0.2698, 0.4846], ["Sc", 0.5231, 0.0673, 0.5283], ["Sc", 0.6265, 0.8899, 0.9183], ["Sc", 0.3239, 0.7591, 0.7665], ["Sc", 0.8249, 0.4822, 0.8101], ["O", 0.7569, 0.1518, 0.81], ["O", 0.6164, 0.0635, 0.6346], ["O", 0.7723, 0.9769, 0.9573], ["O", 0.2874, 0.764, 0.4866], ["O", 0.9532, 0.5164, 0.7084], ["O", 0.2318, 0.6029, 0.7441], ["O", 0.6161, 0.124, 0.9934], ["O", 0.3349, 0.2302, 0.8839], ["O", 0.5854, 0.7803, 0.624], ["O", 0.3159, 0.5227, 0.9408], ["O", 0.9999, 0.363, 0.6447], ["Sc", 0.9949, 0.8886, 0.5691], ["O", 0.4785, 0.7859, 0.9552], ["O", 0.7902, 0.8598, 0.6633], ["Sc", 0.7652, 0.8566, 0.7336], ["O", 0.7424, 0.2553, 0.5725], ["Sc", 0.8593, 0.649, 0.5469], ["O", 0.5322, 0.4258, 0.5932], ["O", 0.3045, 0.5521, 0.8543], ["O", 0.4435, 0.6607, 0.6816], ["O", 0.5719, 0.1872, 0.7331], ["O", 0.9767, 0.0445, 0.496], ["Sc", 0.4031, 0.9369, 0.8557], ["O", 0.451, 0.2474, 0.9535], ["O", 0.8266, 0.7999, 0.5809], ["O", 0.5939, 0.9454, 0.7152], ["O", 0.4485, 0.9806, 0.4792], ["Sc", 0.691, 0.0982, 0.6939], ["O", 0.45, 0.8669, 0.7971], ["O", 0.7455, 0.6519, 0.8349], ["O", 0.8871, 0.046, 0.5855], ["O", 0.6835, 0.0024, 0.5418], ["O", 0.6867, 0.6004, 0.5794], ["Sc", 0.4917, 0.8455, 0.6727], ["O", 0.7026, 0.4177, 0.7619], ["O", 0.5527, 0.4844, 0.4942], ["O", 0.481, 0.0349, 0.9058], ["O", 0.9758, 0.2569, 0.5418], ["Sc", 0.7551, 0.6768, 0.6354], ["O", 0.6931, 0.5405, 0.6776], ["O", 0.1284, 0.6094, 0.4531], ["O", 0.6618, 0.7108, 0.7471], ["Si", 0.3875, 0.1418, 0.9212], ["O", 0.039, 0.4592, 0.8907], ["Sc", 0.0555, 0.6849, 0.7507], ["Sc", 0.8976, 0.3797, 0.9098], ["Sc", 0.7962, 0.4007, 0.7039], ["O", 0.0601, 0.8398, 0.6247], ["Sc", 0.8967, 0.2221, 0.6179], ["O", 0.1206, 0.6389, 0.9799], ["O", 0.5242, 0.5399, 0.8969], ["O", 0.5508, 0.0727, 0.8185], ["Sc", 0.6056, 0.2456, 0.6148], ["Si", 0.9096, 0.3557, 0.5102], ["O", 0.4303, 0.4318, 0.7279], ["Sc", 0.3947, 0.4141, 0.8852], ["Sc", 0.1324, 0.8697, 0.851], ["O", 0.163, 0.9648, 0.5502], ["O", 0.7263, 0.899, 0.8007], ["O", 0.3737, 0.3655, 0.458], ["O", 0.9949, 0.4203, 0.4758], ["Si", 0.9995, 0.5083, 0.6582], ["O", 0.6286, 0.1241, 0.4592], ["O", 0.253, 0.1131, 0.6875], ["O", 0.9311, 0.2334, 0.9506], ["Sc", 0.3571, 0.4775, 0.791], ["Sc", 0.3628, 0.3445, 0.5955], ["O", 0.0966, 0.1747, 0.7665], ["O", 0.3309, 0.4991, 0.6257], ["Sc", 0.655, 0.4522, 0.5466], ["Sc", 0.1333, 0.1405, 0.5333], ["Sc", 0.4772, 0.0202, 0.76], ["O", 0.9335, 0.7961, 0.7291], ["O", 0.4606, 0.6305, 0.7818], ["Sc", 0.0624, 0.3896, 0.765], ["O", 0.2049, 0.3767, 0.8049], ["O", 0.079, 0.093, 0.9858], ["Sc", 0.5967, 0.2689, 0.7912], ["Sc", 0.9459, 0.9975, 0.9364], ["O", 0.2347, 0.2047, 0.584], ["O", 0.626, 0.6263, 0.9863], ["Sc", 0.7094, 0.9275, 0.6017], ["O", 0.4239, 0.9674, 0.5664], ["O", 0.3385, 0.9314, 0.6474], ["O", 0.8333, 0.0388, 0.7288], ["O", 0.8416, 0.4614, 0.5358], ["Sc", 0.8508, 0.8061, 0.8619], ["O", 0.7493, 0.2609, 0.6613], ["O", 0.9169, 0.5866, 0.6251], ["O", 0.1293, 0.5808, 0.6588], ["O", 0.1346, 0.9028, 0.7029], ["O", 0.219, 0.1959, 0.4827], ["Sc", 0.2353, 0.1858, 0.8103], ["Sc", 0.2896, 0.5211, 0.6891], ["O", 0.208, 0.3549, 0.7065], ["Sc", 0.3601, 0.0877, 0.609], ["O", 0.9878, 0.1063, 0.6574], ["Sc", 0.5949, 0.741, 0.8076], ["Sc", 0.8199, 0.1154, 0.5324], ["O", 0.2449, 0.0181, 0.8365], ["Sc", 0.4702, 0.6164, 0.6114], ["O", 0.0134, 0.7223, 0.8608], ["O", 0.1622, 0.7831, 0.7932], ["O", 0.9884, 0.841, 0.9625], ["Si", 0.6922, 0.0269, 0.8265], ["Sc", 0.9704, 0.9214, 0.6753], ["Sc", 0.9123, 0.1683, 0.772], ["Sc", 0.1095, 0.5675, 0.8504], ["O", 0.0392, 0.7102, 0.5528], ["O", 0.7255, 0.9822, 0.8742], ["O", 0.795, 0.4888, 0.9484], ["O", 0.2837, 0.0649, 0.9475], ["O", 0.2833, 0.8104, 0.8803], ["O", 0.778, 0.6867, 0.4915], ["Sc", 0.088, 0.2156, 0.6934], ["O", 0.3568, 0.9073, 0.725], ["Sc", 0.3764, 0.2578, 0.7102]]}, "structure_after_r2scan": {"lattice_angstrom": [[10.99, 0.0, 0.0], [0.0, 10.99, 0.0], [0.0, 0.0, 31.305]], "sites_fractional": [["Si", 0.9679, 0.9764, 0.4453], ["Si", 0.2726, 0.2622, 0.4414], ["Si", 0.0264, 0.5196, 0.4313], ["Si", 0.2307, 0.7186, 0.44], ["Si", 0.512, 0.0175, 0.4366], ["Si", 0.7248, 0.2244, 0.4383], ["Si", 0.4718, 0.4745, 0.4415], ["Si", 0.7813, 0.749, 0.4465], ["Ge", 0.1295, 0.3642, 0.3952], ["Si", 0.3784, 0.1296, 0.3942], ["Ge", 0.1229, 0.8751, 0.4017], ["Si", 0.3743, 0.62, 0.3965], ["Ge", 0.6197, 0.374, 0.3975], ["Si", 0.8729, 0.1183, 0.3977], ["Ge", 0.626, 0.8595, 0.4025], ["Si", 0.8798, 0.6289, 0.394], ["Si", 0.9961, 0.2453, 0.3521], ["Ge", 0.2482, 0.9994, 0.3528], ["Si", 0.002, 0.7548, 0.3513], ["Ge", 0.2514, 0.4976, 0.3501], ["Si", 0.5006, 0.2504, 0.3499], ["Ge", 0.7463, 0.9933, 0.3527], ["Si", 0.4985, 0.7466, 0.3531], ["Ge", 0.7509, 0.5006, 0.352], ["Si", 0.1236, 0.1264, 0.3072], ["Si", 0.3764, 0.3736, 0.3072], ["Si", 0.1236, 0.6264, 0.3072], ["Si", 0.3764, 0.8736, 0.3072], ["Si", 0.6236, 0.1264, 0.3072], ["Si", 0.8764, 0.3736, 0.3072], ["Si", 0.6236, 0.6264, 0.3072], ["Si", 0.8764, 0.8736, 0.3072], ["Si", 0.9986, 0.0014, 0.2643], ["Si", 0.2514, 0.2486, 0.2643], ["Si", 0.9986, 0.5014, 0.2643], ["Si", 0.2514, 0.7486, 0.2643], ["Si", 0.4986, 0.0014, 0.2643], ["Si", 0.7514, 0.2486, 0.2643], ["Si", 0.4986, 0.5014, 0.2643], ["Si", 0.7514, 0.7486, 0.2643], ["Ge", 0.1236, 0.3736, 0.2204], ["Si", 0.3764, 0.1264, 0.2204], ["Ge", 0.1236, 0.8736, 0.2204], ["Si", 0.3764, 0.6264, 0.2204], ["Ge", 0.6236, 0.3736, 0.2204], ["Si", 0.8764, 0.1264, 0.2204], ["Ge", 0.6236, 0.8736, 0.2204], ["Si", 0.8764, 0.6264, 0.2204], ["Si", 0.9986, 0.2486, 0.1755], ["Ge", 0.2514, 0.0014, 0.1755], ["Si", 0.9986, 0.7486, 0.1755], ["Ge", 0.2514, 0.5014, 0.1755], ["Si", 0.4986, 0.2486, 0.1755], ["Ge", 0.7514, 0.0014, 0.1755], ["Si", 0.4986, 0.7486, 0.1755], ["Ge", 0.7514, 0.5014, 0.1755], ["Si", 0.1236, 0.1264, 0.1317], ["Si", 0.3764, 0.3736, 0.1317], ["Si", 0.1236, 0.6264, 0.1317], ["Si", 0.3764, 0.8736, 0.1317], ["Si", 0.6236, 0.1264, 0.1317], ["Si", 0.8764, 0.3736, 0.1317], ["Si", 0.6236, 0.6264, 0.1317], ["Si", 0.8764, 0.8736, 0.1317], ["Si", 0.0014, 0.9996, 0.0886], ["Si", 0.2426, 0.2594, 0.0873], ["Si", 0.9997, 0.5008, 0.0847], ["Si", 0.255, 0.7493, 0.0889], ["Si", 0.494, 0.0007, 0.0889], ["Si", 0.7451, 0.2552, 0.089], ["Si", 0.4971, 0.5007, 0.0869], ["Si", 0.7523, 0.7498, 0.0883], ["Ge", 0.1194, 0.374, 0.0338], ["Si", 0.3705, 0.1349, 0.0478], ["Ge", 0.1312, 0.8721, 0.0445], ["Si", 0.3748, 0.6281, 0.0429], ["Ge", 0.6206, 0.3754, 0.0407], ["Si", 0.8738, 0.1311, 0.0488], ["Ge", 0.6154, 0.8673, 0.0456], ["Si", 0.8841, 0.6393, 0.042], ["Si", 0.9954, 0.2198, 0.9962], ["Ge", 0.2278, 0.0349, 0.0009], ["Si", 0.0269, 0.7451, 0.9968], ["Ge", 0.2383, 0.5333, 0.991], ["Si", 0.511, 0.2233, 0.0015], ["Ge", 0.7286, 0.0199, 0.0081], ["Si", 0.5179, 0.726, 0.9988], ["Ge", 0.7399, 0.526, 0.0006], ["Sc", 0.3881, 0.6849, 0.9026], ["O", 0.3399, 0.1668, 0.7653], ["O", 0.7607, 0.4344, 0.8655], ["O", 0.8758, 0.8621, 0.4541], ["Si", 0.2598, 0.9546, 0.6868], ["Sc", 0.3383, 0.8658, 0.5318], ["O", 0.9898, 0.5687, 0.7904], ["O", 0.5183, 0.7986, 0.87], ["Sc", 0.1525, 0.7038, 0.598], ["O", 0.9677, 0.9582, 0.8777], ["Sc", 0.5557, 0.5678, 0.724], ["O", 0.4621, 0.3702, 0.8227], ["Sc", 0.6856, 0.5845, 0.8962], ["O", 0.9386, 0.2944, 0.7208], ["O", 0.4404, 0.2522, 0.6458], ["O", 0.9208, 0.3452, 0.799], ["O", 0.4952, 0.2096, 0.5648], ["O", 0.7409, 0.7586, 0.9102], ["O", 0.3305, 0.7226, 0.5792], ["O", 0.7879, 0.2754, 0.4847], ["Sc", 0.5453, 0.0828, 0.5237], ["Sc", 0.6172, 0.8956, 0.9182], ["Sc", 0.3106, 0.7571, 0.7677], ["Sc", 0.8157, 0.4926, 0.8092], ["O", 0.7444, 0.1605, 0.8109], ["O", 0.6087, 0.0757, 0.6292], ["O", 0.7684, 0.9776, 0.9551], ["O", 0.2937, 0.7642, 0.4829], ["O", 0.9507, 0.5346, 0.7037], ["O", 0.2135, 0.6059, 0.7409], ["O", 0.6123, 0.1224, 0.9904], ["O", 0.3252, 0.236, 0.8861], ["O", 0.5721, 0.7822, 0.6283], ["O", 0.3095, 0.5263, 0.94], ["O", 0.9727, 0.388, 0.6382], ["Sc", 0.0095, 0.9032, 0.5606], ["O", 0.4726, 0.7868, 0.954], ["O", 0.7801, 0.8663, 0.6617], ["Sc", 0.7504, 0.8794, 0.7305], ["O", 0.7762, 0.238, 0.5782], ["Sc", 0.8575, 0.6717, 0.5503], ["O", 0.5385, 0.4399, 0.5841], ["O", 0.2887, 0.5502, 0.8523], ["O", 0.428, 0.6485, 0.6804], ["O", 0.5512, 0.2015, 0.7341], ["O", 0.9853, 0.0317, 0.4938], ["Sc", 0.3898, 0.9411, 0.8564], ["O", 0.4448, 0.2487, 0.9549], ["O", 0.8298, 0.8392, 0.5751], ["O", 0.5759, 0.9676, 0.7133], ["O", 0.4469, 0.9799, 0.4817], ["Sc", 0.6663, 0.1175, 0.6915], ["O", 0.4326, 0.8721, 0.7973], ["O", 0.7318, 0.6615, 0.8311], ["O", 0.9758, 0.0873, 0.5762], ["O", 0.7053, 0.024, 0.5392], ["O", 0.6769, 0.6397, 0.5784], ["Sc", 0.4924, 0.828, 0.6823], ["O", 0.6943, 0.4277, 0.7598], ["O", 0.5331, 0.52, 0.4852], ["O", 0.4734, 0.0407, 0.9049], ["O", 0.9845, 0.2814, 0.5296], ["Sc", 0.7408, 0.6894, 0.6391], ["O", 0.6854, 0.5463, 0.6773], ["O", 0.1253, 0.6156, 0.4509], ["O", 0.6179, 0.7404, 0.7353], ["Si", 0.3804, 0.1458, 0.9224], ["O", 0.0228, 0.46, 0.8863], ["Sc", 0.0439, 0.7012, 0.7482], ["Sc", 0.8854, 0.3813, 0.9092], ["Sc", 0.7965, 0.41, 0.7012], ["O", 0.0654, 0.8516, 0.6182], ["Sc", 0.9101, 0.2241, 0.6215], ["O", 0.1188, 0.6415, 0.9785], ["O", 0.5127, 0.5448, 0.8939], ["O", 0.5368, 0.08, 0.8172], ["Sc", 0.6241, 0.2672, 0.6089], ["Si", 0.8929, 0.3746, 0.5069], ["O", 0.415, 0.4348, 0.7275], ["Sc", 0.3808, 0.4187, 0.8863], ["Sc", 0.1201, 0.8737, 0.8513], ["O", 0.1906, 0.9625, 0.5443], ["O", 0.7063, 0.9088, 0.7968], ["O", 0.3703, 0.3702, 0.4543], ["O", 0.9555, 0.4529, 0.4701], ["Si", 0.9887, 0.5292, 0.6522], ["O", 0.6164, 0.1258, 0.4566], ["O", 0.2581, 0.1031, 0.6877], ["O", 0.9272, 0.2379, 0.9503], ["Sc", 0.345, 0.4758, 0.7911], ["Sc", 0.3726, 0.3409, 0.5931], ["O", 0.076, 0.1496, 0.767], ["O", 0.3307, 0.4944, 0.6234], ["Sc", 0.6397, 0.5157, 0.5358], ["Sc", 0.141, 0.143, 0.5375], ["Sc", 0.4583, 0.0267, 0.7599], ["O", 0.9189, 0.8127, 0.7277], ["O", 0.4509, 0.6312, 0.7818], ["Sc", 0.0513, 0.4118, 0.7586], ["O", 0.1891, 0.3762, 0.7992], ["O", 0.0755, 0.0952, 0.9846], ["Sc", 0.5887, 0.277, 0.7915], ["Sc", 0.9435, 0.9995, 0.9376], ["O", 0.2606, 0.1947, 0.5841], ["O", 0.619, 0.6263, 0.9836], ["Sc", 0.6675, 0.9248, 0.5941], ["O", 0.4757, 0.9615, 0.5665], ["O", 0.3504, 0.9257, 0.6465], ["O", 0.8025, 0.0625, 0.7287], ["O", 0.8193, 0.4699, 0.5364], ["Sc", 0.8391, 0.8119, 0.8617], ["O", 0.7421, 0.272, 0.6623], ["O", 0.9036, 0.6154, 0.6217], ["O", 0.1248, 0.5883, 0.6499], ["O", 0.1332, 0.8903, 0.6975], ["O", 0.2217, 0.2007, 0.4843], ["Sc", 0.2144, 0.1854, 0.8086], ["Sc", 0.2767, 0.5196, 0.6859], ["O", 0.1963, 0.3484, 0.7039], ["Sc", 0.4031, 0.0826, 0.6104], ["O", 0.9839, 0.0997, 0.6626], ["Sc", 0.5791, 0.7513, 0.8062], ["Sc", 0.8522, 0.1295, 0.5318], ["O", 0.2323, 0.0223, 0.8374], ["Sc", 0.46, 0.6231, 0.6105], ["O", 0.0005, 0.7263, 0.8596], ["O", 0.1491, 0.7884, 0.7927], ["O", 0.9858, 0.8399, 0.9606], ["Si", 0.6777, 0.0336, 0.8251], ["Sc", 0.9675, 0.9144, 0.6687], ["Sc", 0.8951, 0.1817, 0.7704], ["Sc", 0.0957, 0.5728, 0.8485], ["O", 0.0376, 0.7177, 0.5491], ["O", 0.7128, 0.9814, 0.8715], ["O", 0.7858, 0.492, 0.9471], ["O", 0.2797, 0.0629, 0.9478], ["O", 0.2719, 0.8109, 0.8794], ["O", 0.7614, 0.6849, 0.4926], ["Sc", 0.0928, 0.1904, 0.7026], ["O", 0.3479, 0.8963, 0.7248], ["Sc", 0.373, 0.2607, 0.7083]]}, "definitions": "The barrier for holes is the channel's valence edge less the insulator's, and that for electrons is the insulator's conduction edge less the channel's. By our own rule, the glass's valence edge passes over one filled level for every 20 anions, which in oxides usually puts it 0.2 to 0.7 eV under the highest, and with nitrogen can put it further. Its conduction edge passes over up to as many empty levels that are spread over fewer than ten atoms.", "run_times": ["r²SCAN and HSE06 on the channel's crystal in our DFT code (8 atoms): 120 s on 16 vCPUs (Intel Xeon).", "melt, quench and vibrations of the glass with PET-MAD, 6 runs (107 atoms): 1,843 to 2,151 s each on 4 vCPUs (AMD EPYC).", "r²SCAN relaxation of the glass in our DFT code, 6 runs (107 atoms): 164 to 900 s each on 16 vCPUs (AMD EPYC, Intel Xeon).", "levels of the glass in our DFT code, once with HSE06 and twice with dielectric-dependent PBE0, 6 runs (107 atoms): 231 to 603 s each on 16 vCPUs (AMD EPYC, Intel Xeon).", "melt and quench of the insulator on the channel with PET-MAD, 10 runs (229 atoms): 1,013 to 1,483 s each on 16 vCPUs (AMD EPYC, Intel Xeon).", "r²SCAN relaxation of the stack in our DFT code, 10 runs (229 atoms): 141 to 618 s each on 16 vCPUs (AMD EPYC, Intel Xeon)."]}